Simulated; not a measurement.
{"formula": "Pd3Te2Se2", "space_group": "C2/m", "property": "optical response and colour of a metal", "method": {"name": "r²SCAN", "program": "dft", "known_error": "In our tests on 21 metals, its reflectance near 633 nm missed the measured one by 4 percentage points in the median, but by 19 to 28 in copper, TiN and AuAl₂, and in an earlier test by 38 in VN."}, "notes": ["The spectrum is that of independent particles, without local fields or spin–orbit coupling. The free electrons' damping isn't calculated, but taken as 0.1 eV. The transitions between bands are smeared by 0.1 eV, and their lifetimes, which would smooth peaks and dips, are left out.", "A reflectance is a flat surface's at normal incidence, and the colour is that of its mirror reflection in daylight. They and ε are means over polarisations. The film is free-standing and has that mean ε, and the sunlight is AM1.5G. The sphere is far smaller than the wavelength, and a value for a range is a mean over photon energy.", "The lowest plasmon is taken as the first energy at which ε₁ rises through zero with an ε₂ under 2, or under 5 if that zero is sharp. The strongest peak of energy loss can lie far higher. Over 8 eV ε₁ often grazes zero, so the plasmon can be many eV wide, and another zero could have counted. Its energy hasn't been tested against measurement."], "values": {"unscreened_plasma_energy_of_free_electrons_eV": 3.39, "least_unscreened_plasma_energy_over_polarisations_eV": 2.68, "polarisation_of_plasmon_and_onset": "in the direction in which the crystal conducts best", "lowest_plasmon_eV": 17.84, "interband_onset_eV": null, "reflectance_percent": {"450 nm": 68, "550 nm": 70, "633 nm": 72, "650 nm": 72}, "permittivity_at_633_nm": {"ε1": -15, "ε2": 18}, "interband_ε2": {"0.5 eV": 74, "0.75 eV": 70, "1 eV": 56, "1.25 eV": 46, "1.5 eV": 34, "2 eV": 16, "3 eV": 4.9, "5 eV": 4.5}, "plasmonic_quality_−ε1/ε2_at_633_nm": 0.85, "colour_CIELAB": {"L*": 87, "a*": 0, "b*": 2, "C*": 2}, "sunlight_absorbed_by_an_opaque_piece_percent": 30, "daylight_through_a_10_nm_film_percent": 29, "width_of_hyperbolic_range_eV": 0.0, "absorption_of_a_small_sphere_in_water_um2_per_um3": {"400 to 700 nm": 24, "700 to 1350 nm": 3.2}, "mean_interband_ε2_from_800_to_2500_nm": 56}, "structure": {"cell": {"a": 12.997, "b": 3.9, "c": 6.743, "beta": 108.17}, "sites": [["Pd", "2a", 0, 0, 0], ["Pd", "4i", 0.2381, 0, 0.7427], ["Te", "4i", 0.3723, 0, 0.1331], ["Se", "4i", 0.1514, 0, 0.3361]], "relaxed_in": "r²SCAN", "starting_structure": "a calculated one from the Alexandria database"}, "ground_state": {"method": "r²SCAN", "program": "dft", "energy_above_hull_meV_per_atom": 84, "magnetic_order": "none"}, "notes_on_the_results": {"notes": ["The free electrons' plasma energy is 3.39 eV (3.9 along b, 3.5 at 33° from c and 2.7 at 51° from a). The plasmon is given for light polarised in the direction in which the crystal conducts best. That polarisation's ε₁ first rises through zero at 0.40 eV, but with an ε₂ of 123 that is too damped to count as a plasmon. The lowest zero that is sharp, or has little loss, is the plasmon at 17.84 eV.", "Up to 8 eV, the mean ε₂ of the transitions between bands has local peaks of 73 at 0.6 eV and 6.3 at 5.6 eV. For light polarised in the direction in which the crystal conducts best, the ε₂ of the transitions between bands is already over 1 at 0.3 eV, the lowest energy that is looked at, so no onset is given. A clear window, in which it stays under 1 just above the plasmon, is looked for only where the plasmon lies under 5 eV.", "At 633 nm, by axis, ε is −20 + 13i along b, −16 + 19i at 18° from a and −8.1 + 20i at 36° from c. Depending on the polarisation, the reflectance runs from 67 to 80%, a contrast of 13 points.", "Between 0.5 and 5 eV, a small sphere of it in water absorbs with its most prominent peak at 3.56 eV, where its cross-section for each volume is 93 μm² per μm³ and ε is −2.7 + 3.4i for the polarisation that absorbs most. The sphere's plasmon needs ε₁ near −3.5 and a small ε₂.", "From 7.09 eV to 8 eV, the highest that is looked at, ε₁ is negative for one polarisation and positive for another, and that is the widest of several such stretches. But to count as hyperbolic it has to be larger in size than ε₂ in both, and no such range is 0.05 eV wide. Within that stretch it comes nearest at 7.72 eV, where ε is −0.49 + 3.0i at 4° from c and 0.54 + 2.8i nearly perpendicular to the bc plane."]}, "run_times": {"this_property": ["r²SCAN single point with independent-particle optics (7 atoms, 432 k-points, 121 bands, k·p interpolation between the k-points): 3.5 min on 4 vCPUs (Intel Xeon)."]}}